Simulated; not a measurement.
{"formula": "MgMoB4", "space_group": "Immm", "property": "orbital make-up of the electronic states", "method": {"name": "r²SCAN, with Löwdin's projections of the states", "program": "our DFT code", "known_error": "In our tests on 61 crystals, our DFT code and VASP agreed within 0.05 eV on a centre and 1 point on a share nine times in ten, but another choice of orbitals often changes a share by 10 to 60% of itself, and typically moves a centre by 0.1 eV, or by 0.3 for an early metal's d and 0.7 for a metal's p."}, "notes": ["Our DFT code projects the states on free atoms' orbitals, made orthogonal by Löwdin's method, and our own script averages over energy, so counts and shares are approximate.", "A shell's centre is the mean energy of the middle 80% of its filled states, over all its element's atoms, and its marks are the means around their 10% and 90% points. Its count includes its share of the bonds, so a formally empty shell has one too.", "Energies are from the Fermi level, and states are counted down to −17 eV. A shell may have gaps between its marks, so its centre is a mean and needn't be a level. Weight in a distant band can pull a mark far out, and the centre too.", "Densities of states are of both spins, and are converged to about 5%, except beside narrow peaks and in dips. Those at the Fermi level are averaged over about 0.1 eV, so beside a steep edge they take in its tail.", "The rest of the states lies in shells that aren't named, such as most elements' outer s, or in no orbital, as between the atoms. Most metals' empty p shells aren't projected on, so their neighbours' counts and shares take in part of that weight."], "structure": {"cell": {"a": 3.025, "b": 5.269, "c": 6.644}, "sites": [["Mg", "2a", 0, 0, 0], ["Mo", "2c", 0.5, 0.5, 0], ["B", "8l", 0, 0.3381, 0.2519]], "relaxed_in": "r²SCAN", "starting_structure": "a calculated one from the Open Quantum Materials Database"}, "values": {"filled_shells": {"Mo 4d": {"electrons_per_atom": 5.1, "centre_eV": -3.63, "lower_mark_eV": -8.5, "upper_mark_eV": -0.7}, "B 2p": {"electrons_per_atom": 2.7, "centre_eV": -5.15, "lower_mark_eV": -10.1, "upper_mark_eV": -1.9}}, "states_at_the_fermi_level_per_eV_per_atom": 0.22, "mean_states_per_eV_per_atom_in_ranges_from_the_fermi_level": {"−1.5 to 0 eV": 0.21, "−0.3 to 0 eV": 0.17, "0 to 0.3 eV": 0.28, "0 to 1.5 eV": 0.24}, "shares_at_the_fermi_level_percent": {"Mo 4d": 65, "B 2p": 31, "the rest": 4}, "states_at_the_fermi_level_per_eV_per_atom_of_its_element": {"Mo 4d": 0.85, "B 2p": 0.1}}, "ground_state": {"method": "r²SCAN", "program": "our DFT code", "energy_above_hull_meV_per_atom": 0, "magnetic_order": "none"}, "notes_on_the_results": {"notes": ["Within 1.5 eV of the Fermi level the density of states, per eV and atom and averaged over about 0.1 eV, is highest (0.29) at +0.15 eV. Within 1.5 eV of the Fermi level it is lowest (0.17) at −0.15 eV."]}, "run_times": {"this_property": ["Our DFT code, r²SCAN single point with density of states (6 atoms, 13×13×13 k-mesh, 25×25×25 k-mesh for the density of states): 15 s on 16 vCPUs (AMD EPYC)."]}}